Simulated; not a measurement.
{"formula": "MoCr2Pt8", "space_group": "C2/m", "property": "orbital make-up of the electronic states", "method": {"name": "r²SCAN, with Löwdin's projections of the states", "program": "our DFT code", "known_error": "In our tests on 61 crystals, our DFT code and VASP agreed within 0.05 eV on a centre and 1 point on a share nine times in ten, but another choice of orbitals often changes a share by 10 to 60% of itself, and typically moves a centre by 0.1 eV, or by 0.3 for an early metal's d and 0.7 for a metal's p."}, "notes": ["Our DFT code projects the states on free atoms' orbitals, made orthogonal by Löwdin's method, and our own script averages over energy, so counts and shares are approximate.", "A shell's centre is the mean energy of the middle 80% of its filled states, over all its element's atoms, and its marks are the means around their 10% and 90% points. Its count includes its share of the bonds, so a formally empty shell has one too.", "Energies are from the Fermi level, and states are counted down to −12 eV, or −17 for Mo 4d and Cr 3d. A shell may have gaps between its marks, so its centre is a mean and needn't be a level. Weight in a distant band can pull a mark far out, and the centre too.", "Densities of states are of both spins, and are converged to about 5%, except beside narrow peaks and in dips. Those at the Fermi level are averaged over about 0.1 eV, so beside a steep edge they take in its tail.", "The rest of the states lies in shells that aren't named, such as most elements' outer s, or in no orbital, as between the atoms. Most metals' empty p shells aren't projected on, so their neighbours' counts and shares take in part of that weight.", "These states are calculated without spin–orbit coupling, which would split Pt 5d.", "The remaining notes are on the crystal's structure and ground state.", "r²SCAN puts the magnetic metals Cr, Fe and Co too low in energy beside many of their compounds, so one that has been made can seem unstable, most of all where that element is among its competing phases.", "r²SCAN can give a metal moments that are too large, or that the real one lacks, and can choose the wrong order."], "values": {"filled_shells": {"Mo 4d": {"electrons_per_atom": 5.1, "centre_eV": -3.43, "lower_mark_eV": -6.5, "upper_mark_eV": -0.5}, "Cr 3d": {"electrons_per_atom": 4.9, "centre_eV": -2.11, "lower_mark_eV": -5.1, "upper_mark_eV": -0.5}, "Pt 5d": {"electrons_per_atom": 8.9, "centre_eV": -3.77, "lower_mark_eV": -6.2, "upper_mark_eV": -1.1}}, "states_at_the_fermi_level_per_eV_per_atom": 0.84, "mean_states_per_eV_per_atom_in_ranges_from_the_fermi_level": {"−1.5 to 0 eV": 0.98, "−0.3 to 0 eV": 0.86, "0 to 0.3 eV": 0.81, "0 to 1.5 eV": 0.7}, "shares_at_the_fermi_level_percent": {"Pt 5d": 57, "Cr 3d": 20, "Mo 4d": 13, "the rest": 10}, "states_at_the_fermi_level_per_eV_per_atom_of_its_element": {"Mo 4d": 1.19, "Cr 3d": 0.95, "Pt 5d": 0.66}}, "structure": {"cell": {"a": 14.026, "b": 3.927, "c": 6.222, "beta": 106.1}, "sites": [["Mo", "2a", 0, 0, 0], ["Cr", "4i", 0.2781, 0, 0.3647], ["Pt", "4i", 0.0968, 0, 0.4468], ["Pt", "4i", 0.1823, 0, 0.9181], ["Pt", "4i", 0.3639, 0, 0.8152], ["Pt", "4i", 0.4529, 0, 0.2712]], "relaxed_in": "r²SCAN", "starting_structure": "a calculated one from the Alexandria database"}, "ground_state": {"method": "r²SCAN", "program": "our DFT code", "energy_above_hull_meV_per_atom": 40, "magnetic_order": "antiferromagnetic"}, "notes_on_the_results": {"notes": ["Within 1.5 eV of the Fermi level the density of states, per eV and atom and averaged over about 0.1 eV, is highest (1.15) at −1.10 eV. Within 1.5 eV of the Fermi level it is lowest (0.53) at +0.95 eV."]}, "run_times": {"this_property": ["Our DFT code, r²SCAN single point with density of states (11 atoms, 600 k-points, 3,179-point k-mesh for the density of states, spin-polarised): 5.3 min on 16 vCPUs (AMD EPYC)."]}}